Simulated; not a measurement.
{"formula": "Sr4PdIr2O9", "space_group": "P1", "property": "band gap", "method": {"name": "HSE06, without phonons or spin–orbit coupling, but for the values that name the coupling", "program": "dft", "known_error": "We have no test on such crystals, and in our tests on nine compounds of Pd, Pt or Ir without moments, none an oxide, fluoride or chloride, HSE06 missed the measured gap by 0.3 eV on average, either way."}, "notes": ["In our tests on eight semiconductors of Ru or Ir, HSE06's gaps were 0.3 eV wider than measured on average, and r²SCAN's were the nearer in six.", "The change that spin–orbit coupling makes to the gap is from HSE06 made self-consistent with it.", "Coordinates of k are in the reciprocal axes of the conventional cell."], "values": {"band_gap_eV": 1.63, "gap_type": "direct", "valence_top_at": "zone-boundary point k = (0.5, 0.5, 0.5)", "conduction_bottom_at": "zone-boundary point k = (0.5, 0.5, 0.5)", "least_direct_gap_eV": 1.63, "band_gap_with_spin_orbit_eV": 1.66, "least_direct_gap_with_spin_orbit_eV": 1.66}, "structure": {"cell": {"a": 8.038, "b": 9.713, "c": 9.787, "alpha": 60.62, "beta": 89.8, "gamma": 89.93}, "sites": [["Sr", "1a", 0, 0, 0], ["Sr", "1a", 0.0011, 0.7054, 0.6606], ["Sr", "1a", 0.0048, 0.3684, 0.3577], ["Sr", "1a", 0.2517, 0.0255, 0.3385], ["Sr", "1a", 0.254, 0.6938, 0.01], ["Sr", "1a", 0.255, 0.3758, 0.6565], ["Sr", "1a", 0.4979, 0.6691, 0.6742], ["Sr", "1a", 0.5085, 0.382, 0.3221], ["Sr", "1a", 0.5082, 0.0256, 0.0294], ["Sr", "1a", 0.7487, 0.0579, 0.3437], ["Sr", "1a", 0.7527, 0.339, 0.6929], ["Sr", "1a", 0.7559, 0.6895, 0.9882], ["Pd", "1a", 0.5178, 0.9609, 0.7348], ["Pd", "1a", 0.7523, 0.6973, 0.4078], ["Pd", "1a", 0.9884, 0.2929, 0.0753], ["Ir", "1a", 0.0999, 0.7009, 0.3276], ["Ir", "1a", 0.1688, 0.0405, 0.6618], ["Ir", "1a", 0.3381, 0.3642, 0.9958], ["Ir", "1a", 0.4058, 0.7027, 0.3266], ["Ir", "1a", 0.6436, 0.3625, 0.998], ["Ir", "1a", 0.8633, 0.0373, 0.6649], ["O", "1a", 0.0152, 0.8527, 0.8239], ["O", "1a", 0.0137, 0.0534, 0.4879], ["O", "1a", 0.0145, 0.1953, 0.6903], ["O", "1a", 0.182, 0.1956, 0.0184], ["O", "1a", 0.1811, 0.3816, 0.1427], ["O", "1a", 0.216, 0.523, 0.818], ["O", "1a", 0.2505, 0.7094, 0.4938], ["O", "1a", 0.2521, 0.8679, 0.1633], ["O", "1a", 0.2559, 0.5387, 0.3221], ["O", "1a", 0.2928, 0.2187, 0.5046], ["O", "1a", 0.3222, 0.0197, 0.83], ["O", "1a", 0.3273, 0.8945, 0.6429], ["O", "1a", 0.4902, 0.2008, 0.1833], ["O", "1a", 0.4929, 0.5398, 0.9806], ["O", "1a", 0.4932, 0.338, 0.8402], ["O", "1a", 0.5368, 0.7035, 0.1569], ["O", "1a", 0.5549, 0.538, 0.4922], ["O", "1a", 0.5602, 0.858, 0.3396], ["O", "1a", 0.7107, 0.8822, 0.6508], ["O", "1a", 0.713, 0.0129, 0.8412], ["O", "1a", 0.7337, 0.2195, 0.5043], ["O", "1a", 0.7738, 0.5233, 0.8198], ["O", "1a", 0.7931, 0.3779, 0.1537], ["O", "1a", 0.7947, 0.1857, 0.0225], ["O", "1a", 0.9434, 0.858, 0.3348], ["O", "1a", 0.95, 0.5412, 0.4973], ["O", "1a", 0.9724, 0.6909, 0.1613]], "relaxed_in": "r²SCAN", "starting_structure": "a guess, made by putting other elements into another crystal's structure, and relaxing or resizing it with learned potentials"}, "ground_state": {"method": "r²SCAN", "program": "dft", "energy_above_hull_meV_per_atom": 9, "band_gap_eV": 0.57, "band_gap_with_spin_orbit_eV": 0.66, "magnetic_order": "none"}, "run_times": {"this_property": ["HSE06 single point with band energies, 2 runs (48 atoms): 91 s (8 k-points, bands at 2 k-points) and 4.7 min (18 k-points, bands at 7 k-points) on 32 vCPUs (Intel Xeon).", "HSE06+SOC single point with band energies (48 atoms, 8 k-points, bands at 2 k-points): 12 min on 32 vCPUs (Intel Xeon).", "Together these used 9.9 vCPU-hours."]}}